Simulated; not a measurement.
{"formula": "CaBi2O6", "space_group": "P4_2/mnm", "property": "Seebeck coefficient against doping and temperature", "of": {"carriers": "electrons"}, "method": {"name": "Boltzmann equation at a constant relaxation time, on HSE06's bands with spin–orbit coupling, as our own script fitted them to its levels and r²SCAN's", "program": "The DFT code and BoltzTraP2 26.3.1", "known_error": "In our tests on five undoped semimetals at 300 K, it had the wrong sign in two, and missed the measured coefficients by 8 to 79 μV/K, while it gave another, Fe₂VAl, a false gap of about 1 eV. In later tests with the DFT code on ScAs and WSi₂, whose bands overlap by over 1 eV, it had the right signs, and missed their small coefficients by up to 7 μV/K. In our tests on 16 doped crystals with gaps under 1 eV in r²SCAN, it missed 66 measured coefficients by 20 μV/K in the median, and nine in ten by under 70. Our checks add no k-points between the lines that a note describes, so a value can occasionally be off by several times what they show, above all where many bands cross near an edge, as in a supercell."}, "notes": ["Each mass is that of one parabolic band with as many electrons and the same conductivity or Seebeck coefficient. Those are of the electrons alone, and count the undoped crystal's own among them.", "The values without an axis are for grains of all orientations side by side.", "While one sign of carrier conducts, the coefficient depends on how the relaxation time changes with energy, and not on its length. The second set of values has scattering in proportion to the density of states, which in doped crystals missed measurements by more, nearly always falling short, and sometimes had the wrong sign.", "The highest power factor is sought among the dopings of 10¹⁷ to 10²¹ per cm³ that give the coefficient the carriers' own sign, and leave the Fermi level within 0.5 eV of the gap.", "Doping only moves the Fermi level in the static crystal's bands, which is crude at 10²¹ per cm³. Phonon drag and polarons are left out, and whether the crystal can be so doped or so heated isn't calculated.", "The remaining notes are on the crystal's structure and ground state.", "The ground state's two gaps alone don't show whether spin–orbit coupling has inverted the bands."], "caution": "Some of these results are doubtful; see the notes after them.", "values": {"net_doping_per_cm3": [1e+18, 1e+19, 1e+20, 1e+21], "seebeck_coefficient_microvolt_per_K": {"300 K": [-327, -147, -41, null], "600 K": [-419, -228, -80, null], "900 K": [-467, -280, -114, null]}, "seebeck_coefficient_with_scattering_by_density_of_states_microvolt_per_K": {"300 K": [-280, -107, -21, null], "600 K": [-367, -179, -44, null], "900 K": [-416, -226, -68, null]}, "seebeck_coefficient_by_axis_microvolt_per_K": {"a": {"300 K": [-327, -147, -41, null], "600 K": [-419, -228, -80, null], "900 K": [-468, -281, -115, null]}, "c": {"300 K": [-327, -146, -40, null], "600 K": [-418, -227, -78, null], "900 K": [-467, -279, -112, null]}}, "conductivity_over_relaxation_time_1e18_per_ohm_m_s": {"300 K": [0.1, 0.97, 8.4, null], "600 K": [0.094, 0.92, 8.2, null], "900 K": [0.092, 0.88, 8.0, null]}, "conductivity_over_relaxation_time_by_axis_1e18_per_ohm_m_s": {"a": {"300 K": [0.095, 0.92, 8.0, null], "600 K": [0.09, 0.88, 7.9, null], "900 K": [0.088, 0.84, 7.7, null]}, "c": {"300 K": [0.11, 1.1, 9.1, null], "600 K": [0.1, 1.0, 8.8, null], "900 K": [0.1, 0.95, 8.5, null]}}, "undoped_seebeck_coefficient_microvolt_per_K": {"600 K": -700, "900 K": -494}, "undoped_seebeck_coefficient_with_scattering_by_density_of_states_microvolt_per_K": {"600 K": -840, "900 K": -560}, "undoped_seebeck_coefficient_by_axis_microvolt_per_K": {"a": {"600 K": -693, "900 K": -488}, "c": {"600 K": -713, "900 K": -504}}, "undoped_conductivity_over_relaxation_time_1e18_per_ohm_m_s": {"600 K": 0.00039, "900 K": 0.018}, "undoped_conductivity_over_relaxation_time_by_axis_1e18_per_ohm_m_s": {"a": {"600 K": 0.00037, "900 K": 0.017}, "c": {"600 K": 0.00042, "900 K": 0.019}}, "undoped_carriers_of_each_sign_per_cm3": {"600 K": 3700000000000000.0, "900 K": 1.8e+17}, "fermi_level_above_the_conduction_band_bottom_eV": {"300 K": [-0.03, 0.05, 0.26, null], "600 K": [-0.12, 0.01, 0.25, null], "900 K": [-0.23, -0.04, 0.23, null]}, "conductivity_mass_in_electron_masses": {"300 K": [0.28, 0.29, 0.34, null], "600 K": [0.3, 0.31, 0.34, null], "900 K": [0.32, 0.32, 0.35, null]}, "seebeck_mass_in_electron_masses": {"300 K": [0.27, 0.27, 0.29, null], "600 K": [0.28, 0.28, 0.3, null], "900 K": [0.29, 0.29, 0.3, null]}, "highest_power_factor_over_relaxation_time_1e10_W_per_m_K2_s": {"300 K": 2.1, "600 K": 5.9, "900 K": 11}, "doping_at_that_power_factor_per_cm3": {"300 K": 1e+19, "600 K": 4e+19, "900 K": 7e+19}, "seebeck_coefficient_at_that_power_factor_microvolt_per_K": {"300 K": -132, "600 K": -132, "900 K": -135}, "gap_of_these_bands_eV": 0.99}, "structure": {"cell": {"a": 5.013, "c": 10.111}, "sites": [["Ca", "2a", 0, 0, 0], ["Bi", "4e", 0, 0, 0.3328], ["O", "4f", 0.3178, 0.3178, 0], ["O", "8j", 0.2979, 0.2979, 0.3214]], "relaxed_in": "r²SCAN", "starting_structure": "a guess, made by putting other elements into another crystal's structure, and relaxing or resizing it with learned potentials"}, "ground_state": {"method": "r²SCAN", "program": "dft", "energy_above_hull_meV_per_atom": 55, "magnetic_order": "none"}, "notes_on_the_results": {"notes": ["The bands are r²SCAN's, corrected by a fit to HSE06's own levels at 36 k-points. Near the edges the fit misses a point that is left out of it by about 7 meV, on average.", "The bands have a gap of 0.99 eV, against a gap of 0.12 eV in r²SCAN with spin–orbit coupling. HSE06 was made self-consistent on a thin k-mesh, which can widen a narrow gap by about 0.05 eV.", "Within 0.3 eV of their bottom, the conduction bands have minima at Γ (one valley).", "The sums count the calculated bands' states within 1.2 eV of the band edges, with BoltzTraP2's limit on the Fermi function's argument (fd._FD_XMAX) set to 60. For the second set, our script finds the mean squared velocity at each energy in bins of 0.005 meV, on up to eight randomly shifted k-meshes.", "BoltzTraP2 interpolated the bands from 270 k-points that symmetry leaves distinct, and misses further points near the edges by about 2 meV. The crystal's lattice planes lie up to 10.1 Å apart, so each k-point near a band edge was put on a line of 16 across the zone, at right angles to those planes. As a check, the sums were repeated with lines of half as many, and with a Fourier series that is smoother from one line to the next, each time with other random shifts. That changes the given tables of Seebeck coefficients and conductivities by 2% or less, with a coefficient's size taken as at least 86 μV/K and at most 500.", "The undoped values hang on the gap, and the coefficient above all on the assumption that electrons and holes have the same relaxation time. At 600 K they hold only for a perfect crystal, since a real one's defects can outnumber so few carriers. At 300 K so few carriers cross the gap that they aren't given.", "A null Seebeck coefficient at one doping is where the Fermi level would lie over 0.5 eV beyond the gap, which wasn't calculated.", "The remaining notes are on the crystal's structure and ground state.", "Another structure of this formula, one built by analogy with a form of SrBi₂O₆, in space group P-31m, lies 27 meV per atom below the crystal.", "In r²SCAN, a gap as narrow as this crystal's is often half the real one, or less."]}, "run_times": {"this_property": ["r²SCAN+SOC single point with band energies, 4 runs (18 atoms, 192 k-points): from 15 s (bands at 6 k-points) to 32 s (bands at 43 k-points) on 16 vCPUs (AMD EPYC), summing to 85 s.", "Gaussian-process model of a hybrid's correction to the bands, 3 runs: 1 to 2 s each on 4 vCPUs (AMD EPYC), summing to 4 s.", "HSE06+SOC single point with band energies, 2 runs (18 atoms, 16 k-points, light settings): 93 s (bands at 18 k-points) and 1.7 min (bands at 12 k-points) on 16 vCPUs.", "r²SCAN+SOC single point with band energies, 3 runs (18 atoms, 192 k-points, bands at 70 k-points): 71 to 82 s each on 16 vCPUs (Intel Xeon), summing to 3.9 min.", "BoltzTraP2, band interpolation and Boltzmann transport, 3 runs (18 atoms, 18 bands): from 18 s (146 irreducible k-points) to 19 s (270 irreducible k-points) on 4 vCPUs (AMD EPYC), summing to 55 s.", "BoltzTraP2, band interpolation and search for valleys (18 atoms, 18 bands, 66 irreducible k-points): 3 s on 4 vCPUs (AMD EPYC).", "Together these used 2.3 vCPU-hours."]}}